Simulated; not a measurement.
{"formula": "Ce2Ir3Si5", "space_group": "Ibam", "property": "Bader charges", "method": {"name": "r²SCAN, with Bader's analysis of the density", "program": "our DFT code", "known_error": "In our tests on over 100 crystals, our DFT code's and VASP's mean charges of an element differed by 0.01 e in the median, and by about 0.3 e at most, in perchlorates, where our DFT code's match a calculation with all the electrons."}, "notes": ["Sites are numbered by element in the order of the structure's list, and are given only where an element's atoms differ by 0.05 e or more.", "A Bader charge is not an oxidation state: in a salt it's usually smaller, and in an alloy it also counts how the atoms share the space.", "Our own script averages the atoms' charges, and gives any maximum of the density on a bond between two like atoms of a non-metal or metalloid to those atoms.", "Electrons between the atoms, as in an electride, count as an atom's unless the density has a maximum there.", "The values leave out spin–orbit coupling.", "The remaining notes are on the crystal's structure and ground state.", "r²SCAN leaves the 4f electron of trivalent Ce at the Fermi level, which can make an insulator a metal. A partly filled 4f shell has several states in r²SCAN, and a calculation can end in one that is up to 0.1 eV per atom above the lowest.", "r²SCAN can give a metal moments that are too large, or that the real one lacks, and can choose the wrong order."], "values": {"mean_charges_e": {"Ce": 1.57, "Ir": -1.82, "Si": 0.46}, "charges_of_unlike_sites_e": {"Ir1": -1.52, "Ir2": -1.98, "Si1": 0.7, "Si2": 0.41, "Si3": 0.41}, "mean_basin_volumes_Å3": {"Ce": 18.6, "Ir": 22.7, "Si": 13.0}}, "structure": {"cell": {"a": 10.005, "b": 11.546, "c": 5.892}, "sites": [["Ce", "8j", 0.2304, 0.3698, 0], ["Ir", "4a", 0, 0, 0.25], ["Ir", "8j", 0.1146, 0.6391, 0], ["Si", "4b", 0.5, 0, 0.25], ["Si", "8g", 0, 0.2283, 0.25], ["Si", "8j", 0.1515, 0.1076, 0]], "relaxed_in": "r²SCAN", "starting_structure": "a calculated one from the Materials Project"}, "ground_state": {"method": "r²SCAN", "program": "our DFT code", "energy_above_hull_meV_per_atom": 0, "magnetic_order": "antiferromagnetic"}, "run_times": {"this_property": ["Our DFT code, r²SCAN single point with Bader charges (20 atoms, 288 k-points, spin-polarised): 3.6 min on 16 vCPUs (AMD EPYC)."]}}